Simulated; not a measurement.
{"molecule": "V(NH2)4", "what": "How tetraamidovanadium ionises, takes up an electron and breaks into ions, in the gas", "formula": "H8N4V", "ligands": {"NH2": "amido"}, "about": "Each species is calculated as one molecule in vacuum, in its lowest form found. Molecules are chosen to fill series, and some have never been made.", "series": ["The ions of M(NH2)4, in the gas", "The ions of VX4, in the gas", "The ions of V(NH2)ₙ, in the gas", "Ions by the loss of NH2 from M(NH2)4, in the gas", "Ions by the loss of X from VX4, in the gas", "Ions by the loss of NH2 from V(NH2)ₙ, in the gas"], "method": {"program": "PySCF 2.15.1, with density fitting. Our own code converges most of its orbitals, by direct minimisation, moves the atoms, and does some of its sums in a faster order.", "structures": "Relaxed in ωB97X-D3(BJ) and def2-TZVP (def2-SVP on C and H past 12 atoms), with core potentials beyond Kr, and with diffuse s and p functions for an anion. Differences of its forces gave the harmonic vibrations. Hirshfeld's charges and spins rest on spherical, spin-restricted Hartree–Fock atoms in their ground configurations, with fractional fillings.", "search": "A neutral's shapes, conformers and spins were searched with the learned potential OrbMol-v2, and then with DFT. Each ion was relaxed in its likely spins, first in def2-SVP, from the neutral's structure, from forms that the potential proposed and, with up to 8 atoms, from stretched and bent ones. It's the lowest form that any start reached, even if its bonds changed. Other isomers weren't searched for, and may lie lower.", "energies": "Differences of single points on those structures, with all electrons and scalar relativity (X2C), in x2c-TZVPPall with diffuse s, p and d functions (on H, x2c-TZVPall with a diffuse s). Each electronic state is the lowest found in ωB97X-D3(BJ), and the other methods start from it. Open shells are unrestricted, and so is a singlet where that was found to lower it. The main method is ωB97M-V, whose VV10 term is added after convergence, and B2GP-PLYP is a double hybrid. Each species has the spin that is lowest in ωB97M-V, unless all three other functionals put another lower. PBE0, and r²SCAN more so, tend to spread a hole or an extra electron too widely, which makes such ions too stable. An anion counts only if it holds its electron, in ωB97M-V and at its own structure, since the energy of one that doesn't depends on the basis.", "CCSD(T)": "On BHandHLYP's determinant of the same state, in x2c-QZVPPall with diffuse s to f functions (on H, x2c-TZVPPall with diffuse s and p). The empty orbitals are cut to the natural ones with fillings over about 10⁻⁴, and MP2 adds the rest. The valence is correlated, with the outer core of groups 1 to 12 and the filled d shell of groups 13 and 14. It isn't extrapolated to a complete basis.", "shared_terms": "Every method's value includes the same spin–orbit shift, from two-component X2C with Boettger's screening, in a split-valence basis, with 30% exact and 70% non-collinear Slater exchange, whose spin part is scaled where a transition metal's spin would otherwise change. In tests that scaling itself lowered a state by up to 0.14 eV (2% of an ionisation energy), and which states had it isn't recorded. The shift can also miss much of a degenerate level's lowering, which matters most in small radicals of heavy metals. Adiabatic values and thresholds are for 0 K, with the same unscaled zero-point energies. Vertical ones have none. An affinity is positive where the anion lies below the neutral.", "neutrals_whose_search_was_refined_in_PBE0-D3(BJ)_in_dft": ["V(NH2)4", "V(NH2)3", "NH2"]}, "checks_against_measurements": ["On 24 measured vertical ionisation energies of transition metals' compounds (d⁰ and d¹⁰ halides and oxides, metallocenes and two carbonyls), ωB97M-V is off by a mean of 0.22 eV (2.3%), which passes the limit of 5% that was set beforehand, as do its trends. It had no case like this one, so this counts as unchecked.", "On 23 measured adiabatic ionisation energies of transition metals' compounds (small oxides, carbonyls, Cp compounds and three monofluorides), ωB97M-V is off by a mean of 0.22 eV (2.9%), which passes the limit of 5% that was set beforehand, as do its trends. It had no case like this one, so this counts as unchecked.", "On 36 measured adiabatic electron affinities of transition metals' compounds (mostly oxides and carbonyls, with only two halides), ωB97M-V is off by a mean of 0.20 eV (9.8%), which passes the limit of 12% that was set beforehand, as do its trends. It had no case like this one, so this counts as unchecked.", "On 14 measured vertical detachment energies (two thirds of them of metal halides' closed-shell anions), ωB97M-V is off by a mean of 0.13 eV (2.7%), but that is too few to judge. It gave no value for 1 more. Its mean signed error is -2.0%, and its largest is 0.22 eV. Its differences between related molecules are 17% off, and 5 of the 5 that are clearly not zero have the right sign. The other methods' mean errors are PBE0-D3(BJ) 11.1% on 14, r²SCAN-D4 15.0% on 14, B2GP-PLYP-D3(BJ) 5.4% on 14, CCSD(T) 1.2% on 14.", "On 16 measured thresholds of dissociative ionisation (of halomethanes, three hydrides and three carbonyls), ωB97M-V is off by a mean of 0.25 eV (2.1%), which passes the limit of 3% that was set beforehand, as do its trends. It had no case like this one, so this counts as unchecked.", "Vertical affinities and the other thresholds have no check of their own."], "check_of_the_search": "120 of these molecules, of up to 25 atoms, were drawn at random and calculated again from other starts, with twice the search. Of 63 main-group ones, 59 kept their ionisation energies and adiabatic affinity within 0.05 eV (about 0.5% of an ionisation energy), and in 1 a value changed by over 0.2 eV or only one search found the ion. Of 57 with a transition metal, 54 kept their ionisation energies and adiabatic affinity within 0.05 eV (about 0.5% of an ionisation energy), and in none a value changed by over 0.2 eV or only one search found the ion.", "check_in_a_second_code": "Psi4 1.11 repeated ωB97M-V's single points for 56 small molecules drawn at random, from its own first guess and with no search for the electronic state. Of 99 adiabatic ionisation energies and affinities, 88 agree within 0.02 eV (about 0.2% of an ionisation energy, or 1% of an affinity), and 9 differ by over 0.1 eV. In 8 of those Psi4's total energies are the higher, as they would be if it stopped in a higher state. The median difference is 0.3 meV. ", "doubts": ["Some of these results are doubtful; see the notes after them."], "ionisation": {"vertical_ionisation_energy": {"eV": {"ωB97M-V": 7.75, "PBE0-D3(BJ)": 7.6, "r²SCAN-D4": 7.17, "B2GP-PLYP-D3(BJ)": 6.98, "CCSD(T)": 7.31}, "agreement": "They agree on its sign, and span 0.77 eV (10% of ωB97M-V's).", "of_which_eV": {"spin–orbit": 0.0}}, "adiabatic_ionisation_energy": {"eV": {"ωB97M-V": 7.05, "PBE0-D3(BJ)": 6.89, "r²SCAN-D4": 6.52, "B2GP-PLYP-D3(BJ)": 6.36, "CCSD(T)": 6.64}, "agreement": "They agree on its sign, and span 0.69 eV (10% of ωB97M-V's).", "of_which_eV": {"zero-point": 0.03, "spin–orbit": 0.0}}, "the_ion's_relaxation_from_the_neutral's_structure_in_ωB97M-V_eV": -0.73, "the_orbital_that_is_emptied_in_ωB97M-V": {"percent_on": {"V 3d": 90, "H 1s": 7}, "rms_radius_Å": 1.0, "without_that_electron_it_is_a": "singlet"}}, "attachment": {"adiabatic_electron_affinity": {"eV": {"ωB97M-V": 0.75, "PBE0-D3(BJ)": 0.48, "r²SCAN-D4": 0.2, "B2GP-PLYP-D3(BJ)": 0.42, "CCSD(T)": 0.5}, "agreement": "They agree on its sign, and span 0.55 eV (73% of ωB97M-V's).", "of_which_eV": {"zero-point": 0.11, "spin–orbit": 0.0}}, "anion's_vertical_detachment_energy": {"eV": {"ωB97M-V": 1.44, "PBE0-D3(BJ)": 1.16, "r²SCAN-D4": 0.75, "B2GP-PLYP-D3(BJ)": 1.0, "CCSD(T)": 1.09}, "agreement": "They agree on its sign, and span 0.69 eV (48% of ωB97M-V's).", "of_which_eV": {"spin–orbit": 0.0}}, "the_extra_electron's_orbital_in_the_relaxed_anion_in_ωB97M-V": {"percent_on": {"V 3d": 67, "N 2p": 26, "beyond the free atoms' filled and partly filled shells": 4}, "rms_radius_Å": 1.4, "without_that_electron_it_is_a": "doublet"}, "notes": ["At the neutral's structure, V(NH2)4⁻ isn't bound in these calculations, so no vertical affinity is given."]}, "breaking": {"a_threshold_is": "The least energy that an electron has to bring, for two parts at rest in their lowest forms. An ion can appear later than that, since no barrier or rate of breaking is calculated, and attachment happens only at the molecule's resonances, which aren't calculated either. A negative threshold means that the step gives out energy. To break a bond into neutrals or an ion pair, an electron usually has to excite the molecule first, which can take several eV more than the energy given. Only the breaks that are listed were calculated, and another, such as one within a ligand or the loss of H2 or HX, may need less.", "breaks": [{"parts": [{"species": "V(NH2)3", "name": "triamidovanadium", "spins": {"V(NH2)3": "triplet", "V(NH2)3⁺": "doublet", "V(NH2)3⁻": "quartet"}, "in_ωB97M-V_eV": {"adiabatic ionisation energy": 7.03, "adiabatic electron affinity": 0.51}}, {"species": "NH2", "name": "amino radical", "spins": {"NH2": "doublet", "NH2⁺": "triplet", "NH2⁻": "singlet"}, "in_ωB97M-V_eV": {"adiabatic ionisation energy": 11.11, "adiabatic electron affinity": 0.67}}], "thresholds": [{"bond dissociation energy at 0 K": "V(NH2)4 → V(NH2)3 + NH2", "eV": {"ωB97M-V": 3.16, "PBE0-D3(BJ)": 3.19, "r²SCAN-D4": 3.41, "B2GP-PLYP-D3(BJ)": 3.44, "CCSD(T)": 3.46}, "agreement": "They agree on its sign, and span 0.30 eV (9% of ωB97M-V's).", "of_which_eV": {"zero-point": -0.2, "spin–orbit": 0.0}}, {"dissociative ionisation": "e⁻ + V(NH2)4 → V(NH2)3⁺ + NH2 + 2 e⁻", "eV": {"ωB97M-V": 10.2, "PBE0-D3(BJ)": 10.09, "r²SCAN-D4": 10.03, "B2GP-PLYP-D3(BJ)": 10.14, "CCSD(T)": 10.24}, "agreement": "They agree on its sign, and span 0.21 eV (2% of ωB97M-V's).", "of_which_eV": {"zero-point": -0.14, "spin–orbit": 0.0}, "dissociation_energy_of_V(NH2)4⁺_into_these_in_ωB97M-V_eV": 3.15}, {"dissociative ionisation": "e⁻ + V(NH2)4 → V(NH2)3 + NH2⁺ + 2 e⁻", "eV": {"ωB97M-V": 14.27, "PBE0-D3(BJ)": 14.29, "r²SCAN-D4": 14.5, "B2GP-PLYP-D3(BJ)": 14.52, "CCSD(T)": 14.58}, "agreement": "They agree on its sign, and span 0.31 eV (2% of ωB97M-V's).", "of_which_eV": {"zero-point": -0.27, "spin–orbit": 0.0}, "dissociation_energy_of_V(NH2)4⁺_into_these_in_ωB97M-V_eV": 7.22}, {"dissociative attachment": "e⁻ + V(NH2)4 → V(NH2)3⁻ + NH2", "eV": {"ωB97M-V": 2.65, "PBE0-D3(BJ)": 2.75, "r²SCAN-D4": 3.11, "B2GP-PLYP-D3(BJ)": 2.97, "CCSD(T)": 2.98}, "agreement": "They agree on its sign, and span 0.46 eV (17% of ωB97M-V's).", "of_which_eV": {"zero-point": -0.3, "spin–orbit": 0.0}, "dissociation_energy_of_V(NH2)4⁻_into_these_in_ωB97M-V_eV": 3.4}, {"dissociative attachment": "e⁻ + V(NH2)4 → V(NH2)3 + NH2⁻", "eV": {"ωB97M-V": 2.49, "PBE0-D3(BJ)": 2.65, "r²SCAN-D4": 2.88, "B2GP-PLYP-D3(BJ)": 2.8, "CCSD(T)": 2.73}, "agreement": "They agree on its sign, and span 0.39 eV (16% of ωB97M-V's).", "of_which_eV": {"zero-point": -0.21, "spin–orbit": 0.0}, "dissociation_energy_of_V(NH2)4⁻_into_these_in_ωB97M-V_eV": 3.24}, {"ion pair": "e⁻ + V(NH2)4 → V(NH2)3⁺ + NH2⁻ + e⁻", "eV": {"ωB97M-V": 9.53, "PBE0-D3(BJ)": 9.55, "r²SCAN-D4": 9.49, "B2GP-PLYP-D3(BJ)": 9.49, "CCSD(T)": 9.52}, "agreement": "They agree on its sign, and span 0.06 eV (1% of ωB97M-V's).", "of_which_eV": {"zero-point": -0.15, "spin–orbit": 0.0}}]}], "notes": ["In ωB97M-V the lowest dissociative ionisation here is e⁻ + V(NH2)4 → V(NH2)3⁺ + NH2 + 2 e⁻, at 10.20 eV. It's the lowest in the other methods too.", "In ωB97M-V the lowest dissociative attachment here is e⁻ + V(NH2)4 → V(NH2)3 + NH2⁻, at 2.49 eV. It's the lowest in the other methods too."]}, "structures": [{"species": "V(NH2)4", "spin": "doublet", "⟨S²⟩_in_ωB97M-V": 0.76, "in_ωB97X-D3(BJ)": {"parts": [{"part": "V", "count": 1, "Hirshfeld_charge_e": 0.48, "Hirshfeld_spin": 0.98}, {"part": "NH2", "count": 4, "distances_Å": {"V–N": 1.848}, "Hirshfeld_charge_e": -0.12, "Hirshfeld_spin": 0.01}], "angles_degrees": {"N–V–N": [106, 117]}, "zero_point_energy_eV": 2.756, "atoms_Å": "V 0.000 0.000 0.000; N -0.442 -1.567 -0.874; H -0.601 -1.617 -1.872; H -0.884 -2.352 -0.410; N -1.384 1.170 0.361; H -2.040 1.032 1.120; H -1.782 1.786 -0.336; N 0.677 -0.509 1.642; H 1.285 -1.310 1.765; H 0.783 0.131 2.419; N 1.150 0.905 -1.129; H 1.870 0.443 -1.670; H 1.370 1.887 -1.021"}}, {"species": "V(NH2)4⁺", "spin": "singlet", "spins_relaxed": ["singlet", "triplet"], "starts_relaxed": {"by the learned potential": 38, "by DFT": 3}, "in_ωB97X-D3(BJ)": {"parts": [{"part": "V", "count": 1, "Hirshfeld_charge_e": 0.64}, {"part": "NH2", "count": 4, "distances_Å": {"V–N": 1.783}, "Hirshfeld_charge_e": 0.09}], "angles_degrees": {"N–V–N": [109, 110]}, "zero_point_energy_eV": 2.786, "atoms_Å": "V 0.000 0.000 0.000; N -0.444 -1.483 -0.885; H -1.299 -1.647 -1.404; H 0.134 -2.318 -0.827; N -1.445 1.016 0.233; H -1.958 1.155 1.096; H -1.788 1.611 -0.517; N 0.678 -0.437 1.588; H 0.282 -1.202 2.129; H 1.518 -0.061 2.015; N 1.219 0.908 -0.930; H 1.770 0.559 -1.707; H 1.349 1.905 -0.786"}}, {"species": "V(NH2)4⁻", "spin": "triplet", "⟨S²⟩_in_ωB97M-V": 2.01, "spins_relaxed": ["singlet", "triplet"], "electronic_energies_of_other_low_spins_over_this_one_eV": {"singlet": {"ωB97M-V": 0.49, "PBE0-D3(BJ)": 0.53, "r²SCAN-D4": 0.55, "B2GP-PLYP-D3(BJ)": 0.57, "note": "This is a mixture of spins (⟨S²⟩ is 0.94 in ωB97M-V), so the pure singlet's gap may differ much. It's probably about twice as large."}}, "starts_relaxed": {"by the learned potential": 38, "by DFT": 4}, "in_ωB97X-D3(BJ)": {"parts": [{"part": "V", "count": 1, "Hirshfeld_charge_e": 0.29, "Hirshfeld_spin": 1.82}, {"part": "NH2", "count": 4, "distances_Å": {"V–N": 1.97}, "Hirshfeld_charge_e": -0.32, "Hirshfeld_spin": 0.04}], "angles_degrees": {"N–V–N": [100, 131]}, "zero_point_energy_eV": 2.645, "atoms_Å": "V 0.000 0.000 0.000; N -0.615 -1.156 -1.471; H -0.161 -2.043 -1.663; H -1.604 -1.265 -1.669; N 1.947 -0.147 -0.248; H 2.594 0.309 0.386; H 2.357 -0.131 -1.175; N -0.117 -0.224 1.952; H -1.006 -0.151 2.434; H 0.445 -0.915 2.437; N -1.220 1.527 -0.242; H -1.209 2.314 0.397; H -1.431 1.882 -1.168"}}], "notes_on_the_results": {"doubts": ["ωB97M-V is 0.44 eV from CCSD(T) for the vertical ionisation energy (and over 0.35 eV for the anion's vertical detachment energy and the adiabatic ionisation energy), so the main value is unsure.", "CCSD(T) is unsure, since its triples move it by 0.79 eV for the anion's vertical detachment energy (and over 0.6 eV for the adiabatic ionisation energy, the vertical ionisation energy and 3 thresholds)."]}, "run_times": ["ωB97X-D3(BJ) relaxations of a neutral species, with its vibrations, and its single points in four functionals and with spin–orbit coupling, and its ions at that structure, its Hartree–Fock orbitals and its dipole in small fields, in PySCF, 3 runs (3 to 13 atoms): 36 to 1,613 s each on 4 vCPUs (AMD EPYC).", "CCSD(T) in a quadruple-zeta basis, in PySCF, 10 runs (10 to 13 atoms): 369 to 2,448 s each on 16 vCPUs (AMD EPYC, Intel Xeon).", "search over the ions' shapes, conformers and spins, with the learned potential OrbMol-v2, 3 runs (3 to 13 atoms): 16 to 81 s each on 4 vCPUs (AMD EPYC).", "ωB97X-D3(BJ) relaxations of a cation, with its vibrations, and its single points in four functionals and with spin–orbit coupling, in PySCF, 3 runs (3 to 13 atoms): 22 to 968 s each on 4 vCPUs (AMD EPYC).", "ωB97X-D3(BJ) relaxations of an anion, with its vibrations, and its single points in four functionals and with spin–orbit coupling, in PySCF, 3 runs (3 to 13 atoms): 26 to 2,002 s each on 4 vCPUs (AMD EPYC).", "CCSD(T) in a quadruple-zeta basis, in PySCF, 3 runs (3 atoms): 9 to 10 s each on 4 vCPUs (AMD EPYC)."]}